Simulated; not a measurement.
{"fragment": "OH", "formula": "HO", "covered_by": "O*, 24 in the cell, or 17.7 a nm²", "face": "Mo₃Si(110)", "about": "Part of a network of reactions for the thermal atomic layer deposition of Mo3Si on itself. The slab was cut from the crystal at rev-vdW-DF2's lattice (a = 4.891 Å), and is 6.7 Å thick, with its lowest 44% of atoms held and Si outermost. In rev-vdW-DF2 it had the lowest surface energy of 15 endings of 5 low-index faces that aren't polar, each in its smallest cell, at chemical potentials midway between those of the film's equilibria with its two neighbouring solids. In rev-vdW-DF2's tests of this slab with Cl, CO and an adatom, a finer k-mesh than the energies' moved an energy of adsorption by up to 0.008 eV (0.5%), a wider cell (where the site was the same) by 0.005 eV (0.3%), and more held layers by 0.05 eV (3.1%), where the percentages are of those energies' mean size.", "method": "Plane-wave PAW DFT in our DFT code. rev-vdW-DF2 made the structures and vibrations, from starts that learned potentials proposed, and r²SCAN+rVV10, optB88-vdW and RPBE are single points on those structures. optB88-vdW is close kin to rev-vdW-DF2, so their agreement shows little. RPBE has no dispersion, so it binds large fragments too weakly, to the slab and to each other. A star marks what is adsorbed. Energies are electronic, with no zero-point energy unless they say so. PET-MAD ran with D3 dispersion. The slab is Mo48Si24, with its lowest 32 atoms held, in a cell of 1.35 nm² by 22.5 Å, with a dipole correction. Its k-mesh is 2×2 shifted for structures and 3×3 shifted for energies, which are extrapolated from a Gaussian smearing of 0.2 eV. Each energy had a search for lower electronic states. rev-vdW-DF2's also tested for a magnet, and the other methods have spin only where it found one. In a bond or a structure the slab's atoms are marked (s) and the layer's (l), and z is from the slab's highest atom under the layer alone. Atoms count as bonded within 1.22 times the sum of their covalent radii plus 0.1 Å, and hollows of different stacking aren't told apart. Wavenumbers are with the slab held still, so by the reduced mass the stretch of a bond to one of its atoms is too low, by up to about half where that atom is much the lighter. The layer is held still too, so the stretch of a heavy atom's bond to one of its light atoms can be several times too low. The layer's copies are spectators, and whatever the equation names is added to them. Every structure has that same count, which stay whole on the slab but are arranged anew, and its energy is taken against the layer alone, as its own search arranged it, which needn't be the lowest way. What is added can squeeze the spectators into the rest of a small cell, which can cost more than on a wide face at this coverage. Only a metal atom that is added, bare or in a complex, may bond to spectators, and not if one of its ligands is their like. Any other bond to one counts as another species, and so as another step. Whether such a layer would form, or last at a process's temperature, isn't tested here.", "the_layer_alone_in_rev-vdW-DF2": {"copies_by_their_bonds": {"O to 2 Mo and 1 Si": 13, "O to 1 Mo and 1 Si": 5, "O to 3 Mo and 1 Si": 3, "O to 2 Si": 1, "O to 2 Mo and 2 Si": 1, "O to 1 Mo and 2 Si": 1}, "copies_under_a_slab_atom": 3, "it_rebuilds_the_face": "It moves atoms of the slab by up to about 1.4 Å."}, "known_errors": ["Against 9 binding energies of H, O and small molecules on Ru, Rh and Ir, derived from measurements, the mean absolute error was 0.33 eV (29% of the mean size) in rev-vdW-DF2, 0.49 (43%) in r²SCAN+rVV10, 0.33 (29%) in optB88-vdW and 0.29 (25%) in RPBE. In rev-vdW-DF2, all of them were too strong. RPBE's error is mostly that of NH₃ and two alkanes, which it binds too weakly or not at all. In rev-vdW-DF2, 7 differences between them of over 0.2 eV (0.61 on average) were 25% off, and 100% had the right sign. So rev-vdW-DF2 missed our pass mark (0.2 eV and 25%, with differences under 50% off and 85% right in sign). Trends between faces are barely tested. No measured case had a halogen, a precursor or a large ligand, or was on Mo or a compound.", "That check is of clean faces. Among spectators only two values were checked, water's binding among O on Ru and CO's barrier to burning among O on Rh (with 0.44 of a layer, against the measured 0.5), and the mean absolute error was 0.18 eV (20% of the mean size) in rev-vdW-DF2, 0.33 (37%) in r²SCAN+rVV10, 0.18 (21%) in optB88-vdW and 0.27 (30%) in RPBE. These are too few for a pass.", "A lower arrangement may exist. A fragment that is no step's reactant has seldom had such a start.", "Of 161 random states and tops on covered faces, a search twice as long from another seed found one lower by over 0.1 eV for 29 (18%), by 1.12 eV at most, and only a higher one for 25. It found one for 1 of the 2 that had none.", "In 14 random cases with no spin in the narrower cells, VASP's r²SCAN+rVV10 gave the saddles' heights over their two ends within 0.008 eV of this program's on average (1.0% of their mean size), and 0.04 eV at worst."], "search": "The learned potential PET-MAD relaxed 120 starts, and then 160 changes to the lowest. Some were set aside, as one of the slab's atoms left its site (18 starts); two spectators came within bonding distance (17 starts); it bonded to a spectator (13 starts). Another learned potential relaxed the lowest again. DFT relaxed 4 of the proposed structures.", "reaction": "H2O(g) → OH* + 0.5 H2(g)", "its_energy_eV": {"covered": {"rev-vdW-DF2": -2.57, "r²SCAN+rVV10": -3.08, "optB88-vdW": -2.63, "RPBE": -2.35, "range": "0.73 eV, 27% of their mean size (0.51 eV without RPBE)", "signs": "agree"}, "clean": {"rev-vdW-DF2": -0.79, "r²SCAN+rVV10": -0.83, "optB88-vdW": -0.86, "RPBE": -0.53}}, "rise_from_the_clean_face_eV": {"rev-vdW-DF2": -1.78, "r²SCAN+rVV10": -2.25, "optB88-vdW": -1.77, "RPBE": -1.82, "range": "0.48 eV, 25% of their mean size (0.48 eV without RPBE)", "signs": "agree"}, "in_rev-vdW-DF2": {"bonded": "O to 1 Si", "bonded_on_the_clean_face": "O to 1 Si", "bonds_to_the_slab_Å": {"O1–Si(s)": [1.61]}, "own_bonds_Å": {"O1–H2": 0.97}, "bader_charge_e": -0.78, "bader_charges_e": {"O1": -1.38, "H2": 0.6}, "work_function_eV": {"the_layer_alone": 5.94, "with_it": 5.51}, "to_the_nearest_spectators_Å": ["O1–O(l) 2.68", "O1–O(l) 2.72", "O1–O(l) 2.77"], "structure_Å": "O1 0.00 0.00 1.95; H2 0.74 0.00 2.58; Si(s) 0.17 0.74 0.53; O(l) -0.82 0.10 -0.60; O(l) 1.75 0.97 0.11; O(l) -0.47 2.31 0.49"}, "notes_on_the_results": {"doubts": ["OH*, with the layer, moves an atom of the slab by about 1.76 Å, so it doesn't simply lie on the face as that was cut."]}, "run_times": ["a search for a fragment's layers with the learned potential PET-MAD (104 atoms): 3,660 s on 16 vCPUs (AMD EPYC).", "anneals by molecular dynamics, and relaxations with a learned potential, and not DFT (96 atoms): 106 s on one shared H100.", "relaxations with a learned potential, and not DFT, 2 runs (96 to 98 atoms): 3 to 4 s each on one shared H100.", "rev-vdW-DF2 relaxation of a slab in our DFT code, 8 runs (96 to 98 atoms): 89 to 158 s each on 16 vCPUs (AMD EPYC, Intel Xeon).", "rev-vdW-DF2 single point on a slab in our DFT code, with a search for lower electronic states, 5 runs (96 to 98 atoms): 67 to 1,009 s each on 16 vCPUs (AMD EPYC, Intel Xeon).", "a search for a fragment's poses with the learned potential PET-MAD (74 atoms): 114 s on 16 vCPUs (AMD EPYC).", "a search for a fragment's poses among spectators with the learned potential PET-MAD (98 atoms): 2,561 s on 16 vCPUs (Intel Xeon).", "r²SCAN+rVV10 single point on a slab in our DFT code, with a search for lower electronic states, 3 runs (96 to 98 atoms): 242 to 479 s each on 16 vCPUs (AMD EPYC, Intel Xeon).", "optB88-vdW single point on a slab in our DFT code, with a search for lower electronic states, 3 runs (96 to 98 atoms): 74 to 83 s each on 16 vCPUs (AMD EPYC, Intel Xeon).", "RPBE single point on a slab in our DFT code, with a search for lower electronic states, 3 runs (96 to 98 atoms): 68 to 75 s each on 16 vCPUs (AMD EPYC, Intel Xeon).", "rev-vdW-DF2 force constants of an adsorbate by finite differences in our DFT code (98 atoms): 197 s on 16 vCPUs (AMD EPYC)."]}